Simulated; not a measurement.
{"formula": "CoNi2InC", "space_group": "P4/mmm", "property": "plasma frequency and Fermi velocity", "method": {"name": "r²SCAN", "program": "The DFT code and BoltzTraP2 26.3.1", "known_error": "In our tests on 28 metals, its plasma frequencies missed the measured ones by 13% in the median and were mostly too high, most of all in the magnets Fe and FeSn, at 1.7 and 2.6 times the measured."}, "notes": ["BoltzTraP2 interpolated the bands from 322 irreducible k-points. The sums over the Fermi surface are at 300 K, without spin–orbit coupling. The plasma frequency is Drude's, unscreened. All electrons are taken to have one mean free path λ, which isn't calculated. Correlations that make electrons heavier are left out.", "These are the figures of the magnetic order that is given, and can change much with that order.", "The remaining notes are on the crystal's structure and ground state.", "r²SCAN puts the magnetic metals Cr, Fe and Co too low in energy beside many of their compounds, so one that has been made can seem unstable, most of all where that element is among its competing phases.", "r²SCAN can give a metal moments that are too large, or that the real one lacks, and can choose the wrong order."], "structure": {"cell": {"a": 3.857, "c": 3.796}, "sites": [["Co", "1a", 0, 0, 0], ["Ni", "2e", 0, 0.5, 0.5], ["In", "1c", 0.5, 0.5, 0], ["C", "1b", 0, 0, 0.5]], "relaxed_in": "r²SCAN", "starting_structure": "a calculated one from the Alexandria database"}, "values": {"plasma_frequency_eV": 3.48, "rms_fermi_velocity_1e5_m_per_s": 3.5, "resistivity_times_mean_free_path_1e-16_ohm_m2": 15.6, "lowest_plasma_frequency_eV": 3.44, "highest_plasma_frequency_eV": 3.51, "resistivity_times_mean_free_path_along_best_axis_1e-16_ohm_m2": 15.2, "resistivity_times_mean_free_path_along_worst_axis_1e-16_ohm_m2": 15.7, "spin_polarisation_of_current_percent": 44}, "ground_state": {"method": "r²SCAN", "program": "dft", "energy_above_hull_meV_per_atom": 98, "magnetic_order": "ferromagnetic"}, "notes_on_the_results": {"notes": ["The plasma frequency is 3.51 eV in the ab plane and 3.44 along c, with a root mean square of 3.48.", "The resistivity times λ is 15.7 × 10⁻¹⁶ Ω m² in the ab plane and 15.2 along c, with a harmonic mean of 15.6.", "The mean plasma frequency is 2.96 eV for the majority spin and 1.84 eV for the minority spin, which add in squares. In these sums the two spins have 0.20 and 0.23 states per eV and atom, with root-mean-square velocities of 4.36 and 2.53 × 10⁵ m/s. With one relaxation time, the current's spin polarisation is 44%, in favour of the majority spin."]}, "run_times": {"this_property": ["r²SCAN single point with band energies (5 atoms, 1,458 k-points, bands at 135 k-points, spin-polarised): 25 s on 4 vCPUs (AMD EPYC).", "r²SCAN single point with band energies, 2 runs (5 atoms, 1,458 k-points, spin-polarised): 12 s (bands at 322 k-points) and 13 s (bands at 320 k-points) on 16 vCPUs (AMD EPYC).", "BoltzTraP2, band interpolation and Boltzmann transport, 2 runs (5 atoms, 7 bands): 5 s (135 irreducible k-points) and 7 s (322 irreducible k-points) on 4 vCPUs (Intel Xeon).", "Together these used 9.1 vCPU-minutes."]}}